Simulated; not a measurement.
{"film": "amorphous SiO₂", "gas": "Ne", "method": "Plane-wave PAW DFT in VASP 6.6.1, at Γ, in fixed periodic cells with one neutral molecule or atom of the gas. The learned potential PET-MAD-S 1.6, with D3, proposed the sites and paths, and chose the optimiser's steps. Any structure here was then relaxed on r²SCAN+rVV10's own forces, with a cutoff of 400 eV and VASP's standard PAW datasets for most non-metals. Those settings also gave the vibrations, and leave multiple bonds such as N₂'s about 1% too long. Energies are single points at those structures, with more accurate datasets and a cutoff of 600 eV, in r²SCAN+rVV10, rev-vdW-DF2, PBE0-D3(BJ) and r²SCAN. The last lacks long-range dispersion, and any of them may prefer another site or path than the first's. Spin is assumed to be absent. Energies have no zero-point or thermal term, unless they say so.", "cells": "The film is modelled by 6 periodic cells, with no surface, which were chosen from 12 for a low energy, a wide gap and few dangling bonds. First the learned potential PET-MAD-S 1.6 quenched them from the melt at a median of about 80 K/ps, with springs to keep hot anions from pairing. r²SCAN, in an earlier build of our DFT code, then aged each by keeping whichever of over 100 local disturbances lowered it, and r²SCAN+rVV10 relaxed it to zero stress. This case tried 5 of them, with their atoms relaxed again in VASP.", "check_against_measurements": "This case is in a set that passed. r²SCAN+rVV10's medians, with zero-point energy, were compared with measurements by marks that were set beforehand. For He, Ne, H₂, O₂, Ar and N₂ in plain, melt-quenched amorphous SiO₂ they're 0.07 eV from silica glass's heats of solution on average, and five bind too strongly. That passes the mark of 0.1 eV, but is 64% of their mean size, so it shows little more than that they're small. SiO₂ of ordinary density that was built by bond switching does the same.", "known_errors": "These are in r²SCAN+rVV10, with percentages of the values' mean size. A case's cells scatter by 0.12 eV (33%) on average, as a standard deviation, so a median of five is itself rough. In cells of 22 films, nearly all of light elements, eight k-points, relaxing at the final settings, or single points in a second code (our DFT code) each moved the value by at most 0.006 eV (under 2%) on average, as did eight copies of the cell with one molecule, in the learned potential. A harder search from another seed found a site more than 0.05 eV lower in 1 of 30 cells, by 0.38 eV (57% of that one).", "film_alone": {"atoms_in_a_cell": {"O": 72, "Si": 36}, "density_g_per_cm3": 2.27, "median_gap_at_Γ_eV": {"r²SCAN+rVV10": 6.23, "rev-vdW-DF2": 5.43, "PBE0-D3(BJ)": 8.24, "r²SCAN": 6.36}}, "definitions": "A cell's energy of solution is that of moving one molecule or atom from the vacuum to the lowest site found in that cell, and is negative where it binds. The gas has to stay whole, with no new covalent bond, though it may bind to a metal's ion, and H₂O, NH₃, HF and H₂ to any cation. The potential relaxed it from dozens of starts in each cell, and r²SCAN+rVV10 from the lowest few of those. A real film also has rare sites that cells so small lack, which could hold the first of a gas more tightly. The gas's vibrations are harmonic, with the film held. One whose force constant is negative or under 0.05 eV/Å² is listed as soft, and is raised to that wherever it's used. The film's strain energy is that of its atoms as they stand, with the gas taken away, minus the relaxed film's. Two of the film's atoms count as bonded up to 0.33 Å beyond their covalent radii's sum, but not a metal to a metal, Si or Ge, nor two cations that only share an edge. A bond is listed as broken or made only if their distance also changes by more than 0.5 Å.", "cells_with_a_value": 5, "median_energy_of_solution_eV": {"r²SCAN+rVV10": -0.16, "rev-vdW-DF2": -0.1, "PBE0-D3(BJ)": -0.08, "r²SCAN": -0.06}, "methods_with_dispersion_agree": {"on_the_sign": true, "spread_eV": 0.08, "as_a_percent_of_r²SCAN+rVV10's": 50}, "r²SCAN+rVV10's_median_with_the_gas's_zero-point_energy_eV": -0.15, "by_cell": {"cell 1": {"energy_above_the_free_gas_eV": {"r²SCAN+rVV10": -0.16, "rev-vdW-DF2": -0.1, "PBE0-D3(BJ)": -0.08, "r²SCAN": -0.06}, "r²SCAN+rVV10": {"zero-point_energy_above_the_free_gas's_eV": 0.01, "gas's_wavenumbers_per_cm": [40, 50, 80], "nearest_contacts_Å": "Ne···O 2.97, Ne···O 3.02, Ne···O 3.14, Ne···O 3.19, Ne···O 3.21, Ne···O 3.25", "gas's_Bader_charge": -0.02, "from_its_centre_to_the_untouched_film's_nearest_atom_Å": 2.95, "film's_largest_move_Å": "O 0.01", "film's_strain_energy_eV": 0.0, "film's_bonds_changed": "none", "film's_atoms_within_4_Å_of_that_centre": "O 2.30 -1.85 0.31; O -1.60 2.41 0.86; O -0.91 -0.18 -3.00; O 2.78 -0.19 -1.57; O -2.85 0.08 1.47; O -1.95 -2.39 1.01; O 0.60 2.40 2.13; O 1.12 1.54 -2.69; O 2.94 0.99 1.59; Si -3.01 1.66 1.07; Si 1.77 -2.83 1.47; Si 3.03 -1.73 -1.13; O 0.42 -3.59 0.94; Si -0.55 3.39 1.56; Si -3.27 -1.47 1.19; Si 2.20 2.39 1.98; Si -0.04 1.02 -3.67; O 1.42 -2.09 2.86; Si 2.67 1.10 -2.53; O -1.67 -2.60 -2.49"}}, "cell 2": {"energy_above_the_free_gas_eV": {"r²SCAN+rVV10": -0.14, "rev-vdW-DF2": -0.07, "PBE0-D3(BJ)": -0.05, "r²SCAN": -0.04}, "r²SCAN+rVV10": {"zero-point_energy_above_the_free_gas's_eV": 0.01, "gas's_wavenumbers_per_cm": [40, 60, 100], "nearest_contacts_Å": "Ne···O 2.84, Ne···O 2.86, Ne···O 2.96, Ne···O 3.07, Ne···O 3.09, Ne···O 3.31", "gas's_Bader_charge": -0.02, "from_its_centre_to_the_untouched_film's_nearest_atom_Å": 2.82, "film's_largest_move_Å": "O 0.02", "film's_strain_energy_eV": 0.0, "film's_bonds_changed": "none", "film's_atoms_within_4_Å_of_that_centre": "O -2.09 -1.82 0.63; O 1.24 2.40 -0.92; O 2.18 -0.24 1.99; O 1.66 -1.80 -1.86; O -2.86 0.95 -0.71; O -0.83 -1.89 -2.59; O -1.41 0.66 -2.93; O -2.21 0.22 2.55; Si -2.25 1.69 -2.02; Si -2.91 -1.03 1.78; O -1.19 2.89 -1.75; Si 2.94 -1.52 1.37; O 1.85 -2.70 1.53; O 2.47 2.21 1.54; Si 2.13 1.19 2.73; O 0.65 1.56 3.29; Si 2.49 2.77 0.04; O 3.49 -1.44 -0.16; Si 0.37 3.24 -2.01; O -0.38 -3.80 0.52; Si 0.66 -2.43 -2.93; Si -1.92 -3.40 0.27; Si -1.71 -0.84 -3.46"}}, "cell 3": {"energy_above_the_free_gas_eV": {"r²SCAN+rVV10": -0.16, "rev-vdW-DF2": -0.1, "PBE0-D3(BJ)": -0.1, "r²SCAN": -0.07}, "r²SCAN+rVV10": {"zero-point_energy_above_the_free_gas's_eV": 0.01, "gas's_wavenumbers_per_cm": [30, 40, 60], "nearest_contacts_Å": "Ne···O 3.09, Ne···O 3.09, Ne···O 3.12, Ne···O 3.21, Ne···O 3.24, Ne···O 3.25", "gas's_Bader_charge": -0.01, "from_its_centre_to_the_untouched_film's_nearest_atom_Å": 3.07, "film's_largest_move_Å": "O 0.03", "film's_strain_energy_eV": 0.0, "film's_bonds_changed": "none", "film's_atoms_within_4_Å_of_that_centre": "O 1.98 -2.33 0.38; O -1.33 2.78 0.24; O 0.06 -2.40 -1.98; O -2.25 -2.18 -0.67; O -1.60 0.63 -2.75; O -2.24 0.98 2.15; O -1.42 -1.48 2.61; O 3.47 -0.03 0.22; Si -1.98 2.52 1.73; O 2.89 1.37 -1.81; O -0.30 -3.46 1.40; O 0.87 1.29 -3.41; O 2.16 -0.98 -2.90; Si -1.48 -2.88 -1.90; Si -1.93 -0.13 3.30; O -3.59 0.80 -1.03; Si 1.31 -3.27 1.54; Si 3.47 -1.63 0.43; Si 0.89 -1.93 -3.30; Si 2.32 0.64 -3.11; Si -0.48 0.54 -3.90"}}, "cell 4": {"energy_above_the_free_gas_eV": {"r²SCAN+rVV10": -0.15, "rev-vdW-DF2": -0.08, "PBE0-D3(BJ)": -0.07, "r²SCAN": -0.05}, "r²SCAN+rVV10": {"zero-point_energy_above_the_free_gas's_eV": 0.01, "gas's_wavenumbers_per_cm": [30, 70, 90], "nearest_contacts_Å": "Ne···O 2.88, Ne···O 2.94, Ne···O 3.04, Ne···O 3.08, Ne···O 3.16, Ne···O 3.20", "gas's_Bader_charge": -0.02, "from_its_centre_to_the_untouched_film's_nearest_atom_Å": 2.87, "film's_largest_move_Å": "O 0.02", "film's_strain_energy_eV": 0.0, "film's_bonds_changed": "none", "film's_atoms_within_4_Å_of_that_centre": "O -2.01 -1.99 -0.57; O 2.50 -1.09 1.12; O -0.67 2.96 0.19; O 0.80 2.22 -1.99; O 0.96 1.50 2.61; O 1.69 -2.45 -1.17; O -1.58 -2.08 2.00; O 1.85 2.72 0.31; Si 0.69 3.17 -0.71; Si 2.51 -2.44 0.23; O -1.03 -1.33 -3.12; Si -2.11 -2.09 -2.19; O 0.06 -0.72 3.69; Si 1.87 2.64 1.91; Si -2.57 -2.62 0.83; O 0.67 0.40 -3.83; Si 0.20 1.89 -3.44"}}, "cell 5": {"energy_above_the_free_gas_eV": {"r²SCAN+rVV10": -0.16, "rev-vdW-DF2": -0.11, "PBE0-D3(BJ)": -0.09, "r²SCAN": -0.07}, "r²SCAN+rVV10": {"zero-point_energy_above_the_free_gas's_eV": 0.01, "gas's_wavenumbers_per_cm": ["soft", 40, 70], "nearest_contacts_Å": "Ne···O 3.04, Ne···O 3.07, Ne···O 3.23, Ne···O 3.28, Ne···O 3.29, Ne···O 3.33", "gas's_Bader_charge": -0.01, "from_its_centre_to_the_untouched_film's_nearest_atom_Å": 3.02, "film's_largest_move_Å": "O 0.02", "film's_strain_energy_eV": 0.0, "film's_bonds_changed": "none", "film's_atoms_within_4_Å_of_that_centre": "O -0.18 0.65 -2.96; O 0.55 -0.73 2.93; O 3.12 -0.35 -0.74; O -1.35 2.78 -1.11; O 1.81 1.69 2.16; O -1.87 -1.25 2.46; O -2.64 0.66 -1.94; Si 1.90 0.17 2.81; O 2.87 -0.71 1.87; O 2.14 1.56 -2.32; Si -2.75 1.98 -1.03; O 0.73 -3.15 -1.49; O -3.17 1.69 0.51; Si 3.28 1.16 -1.29; Si 3.47 -1.31 0.50; Si -1.75 0.59 -3.30; O 3.15 2.17 -0.06; Si 0.90 1.81 -3.30; Si -0.64 -1.71 3.42; Si 2.45 2.86 1.21; O 2.88 -2.75 0.10"}}}, "run_times": ["r²SCAN+rVV10 relaxation and vibrations of the free gas, in VASP (1 atoms): 50 s on 16 vCPUs (AMD EPYC).", "single points in r²SCAN+rVV10, then rev-vdW-DF2, then r²SCAN, then PBE0-D3(BJ), in VASP, 16 runs (1 to 109 atoms): 209 to 1,813 s each on 16 vCPUs (AMD EPYC, Intel Xeon).", "r²SCAN+rVV10 relaxation of the film alone, in VASP, 6 runs (108 atoms): 171 to 473 s each on 16 vCPUs (AMD EPYC, Intel Xeon).", "the search for sites and paths with the learned potential PET-MAD-S 1.6, 5 runs (109 atoms): 603 to 2,701 s each on 16 vCPUs (AMD EPYC).", "r²SCAN+rVV10 relaxation of the gas at a site, in VASP, 20 runs (109 atoms): 143 to 3,285 s each on 16 vCPUs (AMD EPYC, Intel Xeon).", "r²SCAN+rVV10 search for the saddle at a top, in VASP, 18 runs (109 atoms): 313 to 3,986 s each on 16 vCPUs (AMD EPYC, Intel Xeon).", "r²SCAN+rVV10 relaxations from both sides of the highest top, in VASP, 5 runs (109 atoms): 1,057 to 1,885 s each on 16 vCPUs (AMD EPYC, Intel Xeon).", "single points in r²SCAN+rVV10, in VASP, 10 runs (108 atoms): 196 to 324 s each on 16 vCPUs (AMD EPYC, Intel Xeon).", "r²SCAN+rVV10 vibrations of the gas in the held film, in VASP, 10 runs (109 atoms): 382 to 938 s each on 16 vCPUs (AMD EPYC)."]}